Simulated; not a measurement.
{"formula": "SmFeO3", "space_group": "Pnma", "property": "relaxed structure and ground state", "method": {"name": "PBEsol", "program": "our DFT code", "in_general": "The crystal is relaxed with density functional theory in our DFT code, a plane-wave PAW code, using PBEsol, a GGA functional, with spin. DFT starts from a learned potential's guess (PET-MAD or PET-OMat) where that lies near the starting structure, and from the starting structure too where the guess goes far. A few collinear magnetic orders are tried wherever a moment survives, and the relaxation keeps the starting symmetry unless such an order lowers it. All this is at 0 K, for perfectly ordered crystals, without zero-point energy, spin–orbit coupling, a Hubbard U or long-range dispersion forces.", "caveats": ["Sm's empty 4f level may really lie below the conduction band, and narrow the gap.", "Holding 4f in the core can leave false steps in formation energy against La and Lu, which keep it in the valence. We haven't measured them in PBEsol. A frozen 4f shell overstates the lanthanides' contraction. In our r²SCAN tests against measured cells, insulators' volumes were typically 2% too large with Pr or Nd and 1 to 2% too small with Dy to Tm, against 0.5% too large with Y, La or Lu.", "Our PAW files hold the 4f electrons of Sm in the core, as those of a trivalent ion, so its 4f moments and levels are left out unless a method treats that shell by name."]}, "notes": ["Sm is calculated as trivalent, with its 4f electrons held in the core, so their moment and levels are left out. Its PAW file is pslibrary's, regenerated by Quantum ESPRESSO 7.5's atomic code with an added f projector that was set by agreement with VASP.", "Holding 4f in the core can leave false steps in formation energy against La and Lu, which keep it in the valence. We haven't measured them in PBEsol. A frozen 4f shell overstates the lanthanides' contraction. In our r²SCAN tests against measured cells, insulators' volumes were typically 2% too large with Pr or Nd and 1 to 2% too small with Dy to Tm, against 0.5% too large with Y, La or Lu. Sm's empty 4f level may really lie below the conduction band, and narrow the gap."], "values": {"volume_Å3_per_atom": 11.38, "density_g_per_cm3": 7.42, "formation_energy_eV_per_atom": -2.443, "band_gap_eV": 0.4, "least_direct_gap_eV": 0.4, "magnetic_order_without_4f_moments": "antiferromagnetic", "net_spin_moment_without_4f_moments_μB_per_formula_unit": 0.0, "largest_atomic_spin_moment_without_4f_moments_μB": 3.46}, "structure": {"cell": {"a": 5.631, "b": 7.608, "c": 5.312}, "sites": [["Sm", "4c", 0.0669, 0.25, 0.5176], ["Fe", "4a", 0, 0, 0], ["O", "4c", 0.4706, 0.25, 0.4029], ["O", "8d", 0.1988, 0.5505, 0.3017]], "relaxed_in": "PBEsol", "starting_structure": "a measured one from the Crystallography Open Database", "before_relaxation": {"space_group": "Pnma", "cell": {"a": 5.592, "b": 7.706, "c": 5.398}, "sites": [["Sm", "4c", 0.0555, 0.25, 0.5147], ["Fe", "4a", 0, 0, 0], ["O", "4c", 0.474, 0.25, 0.408], ["O", "8d", 0.199, 0.545, 0.303]]}}, "measured": ["Measured at an unlisted temperature: a = 5.592 Å, b = 7.706 Å and c = 5.398 Å (Sangaletti et al., Journal of the European Ceramic Society 21, 719, 2001; COD 1526441). The relaxed volume is 2.2% smaller. In the measured cell, the relaxed fractional coordinates put every atom within 0.07 Å of its measured place."], "notes_on_the_results": {"notes": ["Relaxed SmFeO₃: space group Pnma, 20 atoms in the primitive cell, 11.38 Å³ per atom, 7.42 g/cm³", "Neighbours: Sm has 8 O at 2.30 to 2.66 Å [1 more O at 3.13 Å]. Fe has 6 O (2 at 1.98, 2 at 1.99 and 2 at 2.03 Å) [FeO₆ octahedron]. O1 has 2 Fe at 1.98 Å (148° apart) and 2 Sm at 2.30 and 2.35 Å. O2 has 2 Fe at 1.99 and 2.03 Å (148° apart) and 3 Sm (1 at 2.34, 1 at 2.51 and 1 at 2.66 Å). The shortest Sm–Fe distance is 3.09 Å, Sm–Sm 3.74 Å and Fe–Fe 3.80 Å.", "Formation energy: −2.443 eV per atom, from rhombohedral Sm (space group R-3m), hcp Fe (space group P6_3/mmc, antiferromagnetic in PBEsol, unlike the real metal; PBEsol puts this form 37 meV per atom lower than bcc Fe) and O₂ molecules.", "Magnetism: antiferromagnetic, with no net moment. Spins are opposed in all of the Fe–Fe pairs at 3.80 Å and in all at 3.87 Å. The spins form alternating (110) layers, 2.3 Å apart. The pairs that O bridges at over 140° are Fe–O–Fe at 3.80 Å (148°) and 3.87 Å (148°), all opposed. The moments within atomic spheres, whose radii are about 0.4 of each atom's shortest bond and so grow with it, are Fe ±3.46 μB. Sm's 4f moment is left out, since its 4f electrons are held in the core.", "This is the lowest state found from 30 collinear starts. On one structure close to the final one, rougher runs with fewer k-points give the states these energies in meV per Fe, by the share of Fe–Fe pairs that are opposed: this order (all at 3.80 Å and all at 3.87 Å), −144; none at 3.80 Å and all at 3.87 Å, −60; none at 3.80 Å and half at 3.87 Å, −15.1; half at 3.80 Å and half at 3.87 Å, −14.7; parallel, 0. With each relaxed and with the full k-points, this state lies 58 meV per Fe below parallel spins. The list leaves out further states, from −6.6 up. In the list, the states at −60, −15.1, −14.7 and 0 are metals.", "Band gap (PBEsol): 0.40 eV, direct, at the zone-boundary point k = (0, 0.5, 0.5). Here k is in the reciprocal axes of the conventional cell."]}, "run_times": {"this_calculation": ["Our DFT code, PBEsol single point, 22 runs (20 atoms): from 13 s (96 k-points, light settings) to 36 s (96 k-points, spin-polarised, light settings) on 4 vCPUs (AMD EPYC), summing to 8.6 min.", "Our DFT code, PBEsol single point, 19 runs (spin-polarised): from 10 s to 3.1 min (both of those: 40 atoms, 48 k-points, light settings) on 16 vCPUs, summing to 9.6 min.", "Our DFT code, PBEsol relaxation, 9 runs (spin-polarised): from 53 s (20 atoms, 96 k-points, 7 steps) to 7.5 min (40 atoms, 96 k-points, 18 steps) on 16 vCPUs, summing to 35 min.", "Our DFT code, PBEsol single point with band energies, 2 runs (20 atoms, 180 k-points, spin-polarised): 27 s (bands at 5 k-points) and 54 s (bands at 166 k-points) on 16 vCPUs (Intel Xeon).", "Together these used 13 vCPU-hours."]}}